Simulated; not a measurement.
{"formula": "RhAu2Zn2", "space_group": "Cmmm", "property": "relaxed structure and formation energy", "method": {"name": "r²SCAN", "program": "dft", "known_error": "On alloys and other crystals with few anions or none in our tests, it missed measured formation enthalpies by 0.05 eV per atom and volumes by 1.5% on average. Its competing phases and elements may have used any of our builds. Put on one zero, their energies agreed within 0.13 meV per atom in nine of ten, but about one magnetic run in fifty ended in another state."}, "notes": ["A learned potential took the relaxation's first steps, and DFT finished it. No distortion of lower symmetry was looked for, except any that an order of spins or orbitals brings, so the crystal may be unstable against one.", "The values with spin–orbit coupling rest on a further run, with no atom moved. All the others leave it out.", "The hull is built from a list of measured and predicted phases of these elements, in the same method. Most of those were relaxed by a learned potential and then loosely by DFT, which in a few left the potential's cell as it was.", "In our tests the cohesive energies of 22 transition metals missed by 0.4 eV per atom on average, and a compound carries its elements' errors in proportion.", "The states at the Fermi level are averaged over about 0.1 eV.", "The formation energy is relative to fcc Rh, fcc Au and hcp Zn.", "Our list of phases has no other structure of this formula, so none was compared."], "caution": "Some of these results are doubtful; see the notes after them.", "structure": {"cell": {"a": 3.052, "b": 16.663, "c": 3.05}, "sites": [["Rh", "2a", 0, 0, 0], ["Au", "4i", 0, 0.1798, 0], ["Zn", "4j", 0, 0.4151, 0.5]], "relaxed_in": "r²SCAN", "before_relaxation": {"source": "a calculated one from the Alexandria database", "space_group": "Cmmm", "cell": {"a": 3.093, "b": 16.871, "c": 3.086}, "sites": [["Rh", "2a", 0, 0, 0], ["Au", "4i", 0, 0.1801, 0], ["Zn", "4j", 0, 0.4146, 0.5]]}}, "values": {"formation_energy_eV_per_atom": -0.299, "energy_above_hull_meV_per_atom": 26, "cohesive_energy_eV_per_atom": 3.34, "band_gap_eV": 0.0, "states_at_fermi_level_per_eV_per_atom": 0.23, "unenhanced_sommerfeld_coefficient_mJ_per_K2_per_mol_of_atoms": 0.55, "density_g_per_cm3": 13.44, "volume_Å3_per_atom": 15.51, "magnetic_order": "none", "formation_energy_with_spin_orbit_eV_per_atom": -0.299, "band_gap_with_spin_orbit_eV": 0.0, "states_at_fermi_level_with_spin_orbit_per_eV_per_atom": 0.24, "dimensions_of_bonding": 3, "is_polar": false, "nearest_neighbours_Å": {"Rh–Zn": 2.58, "Au–Zn": 2.68}, "neighbours": {"Rh": "8 Zn at 2.58 Å, 2 Au at 3.00 Å and 4 Rh at 3.05 Å", "Au": "4 Zn at 2.68 Å, 6 Au (2 at 2.79 and 4 at 3.05 Å) and 1 Rh at 3.00 Å", "Zn": "4 Rh at 2.58 Å, 4 Au at 2.68 Å and 5 Zn (1 at 2.83 and 4 at 3.05 Å)"}, "lowest_mixture_of_other_formulas": [{"formula": "RhAuZn2", "space_group": "P4/mmm", "share_of_atoms": 0.8, "formation_energy_eV_per_atom": -0.406, "structure_is_from": "OQMD"}, {"formula": "Au", "share_of_atoms": 0.2}], "energy_above_that_mixture_meV_per_atom": 26}, "notes_on_the_results": {"notes": ["In a separate calculation of its elastic constants at 0 K, a strain lowered the structure's energy, so it came out mechanically unstable. These values are for it undistorted.", "No lower state came from starting with parallel spins."]}, "run_times": {"relaxation_and_ground_state": ["The learned potential PET-MAD, first guess at the structure, which DFT may not use (5 atoms): 12 s on 4 vCPUs (AMD EPYC).", "r²SCAN single point, 5 runs (5 atoms): from 7 s (480 k-points, light settings) to 19 s (1,152 k-points) on 4 vCPUs (AMD EPYC), summing to 61 s.", "r²SCAN relaxation (5 atoms, 560 k-points, 6 steps): 20 s on 4 vCPUs (AMD EPYC).", "r²SCAN relaxation (5 atoms, 1,152 k-points, 5 steps): 10 s on 16 vCPUs (AMD EPYC).", "r²SCAN single point with band energies (5 atoms, 640 k-points, bands at 456 k-points): 22 s on 4 vCPUs (AMD EPYC).", "r²SCAN single point with density of states (5 atoms, 240 k-points, 1,920-point k-mesh for the density of states): 13 s on 4 vCPUs (AMD EPYC).", "r²SCAN+SOC single point with density of states (5 atoms, 240 k-points, 1,920-point k-mesh for the density of states): 17 s on 16 vCPUs (AMD EPYC).", "Together these used 16 vCPU-minutes."]}}